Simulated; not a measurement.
{"formula": "Y2Te3", "space_group": "P-1", "property": "band gap", "method": {"name": "HSE06, without phonons or spin–orbit coupling, but for the values that name the coupling", "program": "dft", "known_error": "In our tests on 150 semiconductors to which it gave 1 to 4 eV, HSE06 missed the measured gap by 0.3 eV on average, and was up to about 1 eV too narrow in ionic ones."}, "notes": ["The change that spin–orbit coupling makes to the gap is from HSE06 made self-consistent with it.", "HSE06's band edges weren't searched for again with the coupling, so its gap with that may really be narrower.", "In our tests on 16 gaps under 4 eV, HSE06 with the coupling was 0.2 eV narrower than measured on average, and it can be 1 eV narrower in an ionic crystal.", "Coordinates of k are in the reciprocal axes of the conventional cell."], "caution": "The crystal's structure or ground state is in some doubt; see the notes after the results.", "values": {"band_gap_eV": 1.38, "gap_type": "indirect", "valence_top_at": "Γ", "conduction_bottom_at": "zone-boundary point k = (0.5, 0, −0.5)", "least_direct_gap_eV": 2.09, "least_direct_gap_at": "zone-boundary point k = (0, 0.5, −0.5)", "band_gap_with_spin_orbit_eV": 1.06, "least_direct_gap_with_spin_orbit_eV": 1.78}, "structure": {"cell": {"a": 7.527, "b": 7.528, "c": 14.47, "alpha": 94.94, "beta": 94.99, "gamma": 120.01}, "sites": [["Y", "1a", 0, 0, 0], ["Y", "1h", 0.5, 0.5, 0.5], ["Y", "2i", 0.0817, 0.7481, 0.2449], ["Y", "2i", 0.1711, 0.8378, 0.5135], ["Y", "2i", 0.332, 0.6659, 0], ["Te", "2i", 0.0416, 0.3741, 0.126], ["Te", "2i", 0.1341, 0.1195, 0.3754], ["Te", "2i", 0.2027, 0.5269, 0.6246], ["Te", "2i", 0.2924, 0.2916, 0.8754], ["Te", "2i", 0.3757, 0.0421, 0.1245], ["Te", "2i", 0.4441, 0.7832, 0.3754]], "relaxed_in": "r²SCAN+rVV10", "starting_structure": "a guess, made by putting other elements into another crystal's structure, and relaxing or resizing it with learned potentials"}, "ground_state": {"method": "r²SCAN+rVV10", "program": "dft", "energy_above_hull_meV_per_atom": 11, "band_gap_eV": 1.06, "band_gap_with_spin_orbit_eV": 0.77, "magnetic_order": "none"}, "notes_on_the_results": {"notes": ["The remaining notes are on the crystal's structure and ground state.", "The crystal lies 11 meV per atom above another structure of this formula, one from the Materials Project in space group Fddd.", "The ground state's band edges weren't searched for again with spin–orbit coupling, so its gap with that may be too wide."]}, "run_times": {"this_property": ["HSE06 single point with band energies, 2 runs (20 atoms): 29 s (12 k-points, bands at 1 k-point) and 31 s (18 k-points, bands at 7 k-points) on 32 vCPUs (Intel Xeon).", "HSE06+SOC single point with band energies (20 atoms, 12 k-points, bands at 1 k-point): 2.7 min on 32 vCPUs (Intel Xeon).", "Together these used 2.0 vCPU-hours."]}}